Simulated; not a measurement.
{"formula": "K2Sn(NH2)6", "space_group": "R-3", "property": "point defect", "of": {"defect": "Sn on N's site"}, "method": {"name": "r²SCAN supercell at one k-point, searched from several starting structures in PBEsol, corrected for its size, and set against HSE06's band edges", "program": "VASP 6.6.1, with our DFT code for the band edges and the permittivity, and pydefect 0.10.1 for the correction"}, "notes": ["Charges from +1 to −1 were calculated, in a supercell of 84 atoms whose images lie 9.9 Å apart. There, at one mean-value k-point, away from Γ, VASP relaxed eight defect structures with PBEsol, and then, with r²SCAN, the best at each charge that the defect held. A relaxation stops, often at its first step in the second functional, once it is predicted to gain under 4 meV more in the first or 8 meV in the second, and that gain is counted. One that runs out of steps may have up to 50 meV left. The size correction (after Kumagai and Oba) uses a static permittivity of 4.7 to 5.3 by axis.", "Only the nearest neighbours are listed, so longer bonds may be left out.", "The remaining notes are on the crystal's structure and ground state.", "The gap in r²SCAN is typically 20 to 30% too narrow, by our tests."], "caution": "Some of these results are doubtful; see the notes after them.", "values": {"stable_charges": null, "transition_levels": null, "formation_energy_with_fermi_level_at_valence_band_top_eV": null, "formation_energy_with_fermi_level_in_mid_gap_eV": null}, "structure": {"cell": {"a": 6.317, "c": 20.026}, "sites": [["K", "6c", 0, 0, 0.178], ["Sn", "3a", 0, 0, 0], ["N", "18f", 0.003, 0.2795, 0.0657], ["H", "18f", 0.0421, 0.7636, 0.2957], ["H", "18f", 0.0692, 0.5534, 0.2584]], "relaxed_in": "r²SCAN", "starting_structure": "a calculated one from the Materials Project"}, "ground_state": {"method": "r²SCAN", "program": "our DFT code", "energy_above_hull_meV_per_atom": 0, "magnetic_order": "none"}, "notes_on_the_results": {"notes": ["The band edges are HSE06's, by our DFT code, 3.8 eV apart. Aligned by the mean electrostatic potential, HSE06's valence-band top lies 0.60 eV below r²SCAN's, and its conduction-band bottom 0.27 eV above r²SCAN's, whose gap is 2.96 eV with the supercell's settings. These values leave out spin–orbit coupling, which hardly changes the ground state's gap. Unless it is said below, a deep level stays put while those edges move, so its depth changes by that edge's shift.", "The defect's levels aren't settled, since at a charge of +1 the whole cell rearranged. Started from the same rearrangement, the perfect supercell gains nothing that matters in PBEsol, so the rearrangement is the defect's own, and reaches too far for this cell.", "The study goes on without counting those runs of the defect, so none of the numbers below is settled. That leaves no calculated state at a charge of +1, though one there may be stable. It may lie far lower, so any formation energy below may be far too high, and any charge beyond those that were calculated is a guess. As the Fermi level rises through the gap, the defect's charge goes from 0 to −1. (0/−1) lies 2.67 eV above the valence-band top and 1.17 eV below the conduction-band bottom. A missing state could only deepen the acceptor level.", "At a charge of −1, it has 2 H at 1.79 Å, where N had 2 H at 1.02 Å, and lies 0.8 Å off the site, and one H atom has moved 1.8 Å away from the defect's site. At a charge of 0, with one unpaired electron and 51% of the atoms' spin on one Sn, it has 2 H at 1.78 Å, where N had 2 H at 1.02 Å, and lies 0.7 Å off the site, and one H atom has moved 1.7 Å away from the defect's site.", "Formation energy, not settled: 2.91 eV with the Fermi level in mid-gap (2.91 eV at the valence-band top and 1.74 eV at the conduction-band bottom), with chemical potentials, counted from the elements at 0 K, of −0.04 eV for Sn and −0.33 eV for N, in equilibrium with solid K₆Sn₂₅ from the Materials Project, solid K(NH₃)₂NH₂ from the Materials Project and solid KSn from the Materials Project. By these energies the crystal can't form from H₂ and N₂ at 1000 K and 1 bar (−0.71 eV for H and −1.03 eV for N), so the growth that needs the least of those gases is taken, whether or not it is the best.", "At a charge of −1 the defect can capture a hole from the valence-band top, which frees 2.67 eV. Its luminescence isn't settled, since its levels aren't, so these numbers are only for information. The atoms then move, by 3.8 amu^½ Å in mass-weighted distance, and give 0.83 eV to phonons, so the emission peaks at 1.84 eV. Of that relaxation, 0.33 eV is the correction for the cell's size, mostly for the ions' polarisation beyond it. The motion and its forces are only those within the cell. By the forces that set off that motion, the phonons' mean energy is 53 meV, and so the Huang–Rhys factor is 16. That makes the band 0.50 eV wide at half its height in the cold, and 0.56 eV at 300 K. The two states' parabolas cross 1.0 eV up, which is the classical barrier to capture without light. Any error in HSE06's gap passes into these energies.", "At a charge of +1 at least one starting structure didn't settle, or rearranged the whole cell, and is left out.", "These further numbers aren't settled. A state at a charge of +1 isn't counted, since the whole cell rearranged. If it is counted, then by r²SCAN's own states, at +1, 0 and −1, (+1/0) lies 1.74 eV below the conduction-band bottom. The formation energy in mid-gap is then 2.73 eV, under the conditions of growth that favour the defect most."], "on_the_method": {"known_error": "This sort of defect wasn't checked systematically, but donors' levels deeper than 0.1 eV were 0.4 eV from measured ones on average, and anion vacancies' 0.6 eV; formation energies were 0.5 eV off for Schottky and Frenkel pairs, nearly all in halides, and a like calculation of neutral oxygen vacancies was 0.8 eV off."}}, "run_times": {"this_property": ["Our DFT code, r²SCAN single point (21 atoms, 50 k-points): 6 s on 4 vCPUs (AMD EPYC).", "Our DFT code, HSE06 single point (21 atoms, 50 k-points): 31 s on 16 vCPUs (AMD EPYC).", "Our DFT code, r²SCAN single point with band energies (21 atoms, 98 k-points, bands at 4 k-points): 9 s on 4 vCPUs (AMD EPYC).", "Our DFT code, r²SCAN DFPT Γ-point phonons, permittivity and Born charges with their ground state (21 atoms, 81 k-points, further k-points of its own for the field's response): 32 s on 16 vCPUs (AMD EPYC).", "pydefect, finite-size charge corrections, 11 runs: 2 to 3 s each on 4 vCPUs (AMD EPYC), summing to 26 s.", "Its runs, timed or not, include those on the perfect crystal, and any on an element, but not those behind its hull of competing phases."]}}